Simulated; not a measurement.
{"formula": "RuO2", "space_group": "Pa-3", "property": "Raman spectrum", "method": {"name": "harmonic modes at Γ, from force constants by displacements in r²SCAN", "program": "The DFT code, with our own scripts for the modes and their symmetries", "known_error": "In our tests on 8 metals, half of 23 measured Raman lines were met within 2.1%, but three were 13 to 15% off."}, "notes": ["Only a few kinds of bond are examined in naming a mode's motion, so it may also stretch others.", "The lines' areas aren't calculated.", "The magnetic order has less symmetry than the atoms, and the modes are averaged over its domains, so any splitting that it causes is left out.", "Scattering by magnons is left out.", "The k-points can move a metal's low modes far: in our tests a denser mesh raised one by half in one metal, and made a large imaginary one real in another.", "The remaining notes are on the crystal's structure and ground state.", "A real form can lie above another if it is made at high pressure or temperature. DFT can also misrank two forms, as r²SCAN puts rutile above anatase, and hcp Co above bcc.", "Without a U, r²SCAN can turn an insulating oxide or halide with moments into a metal.", "r²SCAN can give a metal moments that are too large, or that the real one lacks, and can choose the wrong order."], "caution": "Some of these results are doubtful; see the notes after them.", "structure": {"cell": {"a": 4.848}, "sites": [["Ru", "4a", 0, 0, 0], ["O", "8c", 0.3503, 0.3503, 0.3503]], "relaxed_in": "r²SCAN", "starting_structure": "a calculated one from the Materials Project"}, "values": {"lines_allowed_by_symmetry": 5, "strongest_line_cm-1": null, "strongest_line_percent_of_area": null, "strongest_line_efficiency_1e-9_per_cm_per_sr": null, "total_efficiency_1e-9_per_cm_per_sr": null, "lines": [{"frequency_cm-1": 355, "symmetry": "Ag", "kinetic_energy_and_motion": "O 100%"}, {"frequency_cm-1": 408, "symmetry": "Tg", "kinetic_energy_and_motion": "O 100%"}, {"frequency_cm-1": 504, "symmetry": "Eg", "kinetic_energy_and_motion": "O 100%; stretches Ru–O"}, {"frequency_cm-1": 567, "symmetry": "Tg", "kinetic_energy_and_motion": "O 100%; stretches Ru–O"}, {"frequency_cm-1": 614, "symmetry": "Tg", "kinetic_energy_and_motion": "O 100%; stretches Ru–O"}], "optical_modes_by_where_symmetry_allows_them": {"Raman": "Ag + Eg + 3Tg", "infrared": "5Tu", "neither Raman nor infrared": "2Au + 2Eu"}}, "ground_state": {"method": "r²SCAN", "program": "dft", "energy_above_hull_meV_per_atom": 74, "magnetic_order": "antiferromagnetic"}, "notes_on_the_results": {"notes": ["In r²SCAN the crystal has no gap, so any laser would be in resonance.", "A separate calculation of its harmonic spectrum, by frozen waves, found no imaginary mode at its own wavevectors.", "The remaining notes are on the crystal's structure and ground state.", "The crystal lies 74 meV per atom above another structure of this formula, a measured one (COD 9007541) in space group P4_2/mnm.", "The ground state leaves out spin–orbit coupling, which is strong on Ru, and can change or remove the moments, and with them the order and any gap."]}, "run_times": {"this_property": ["r²SCAN finite-difference Γ-point phonons with their ground state (12 atoms, 700 k-points, spin-polarised): 22 min on 16 vCPUs (AMD EPYC)."]}}